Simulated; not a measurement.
{"formula": "Fe2AsP", "space_group": "Pmc2_1", "property": "Bader charges", "method": {"name": "r²SCAN, with Bader's analysis of the density", "program": "our DFT code", "known_error": "In our tests on over 100 crystals, our DFT code's and VASP's mean charges of an element differed by 0.01 e in the median, and by about 0.3 e at most, in perchlorates, where our DFT code's match a calculation with all the electrons."}, "notes": ["A Bader charge is not an oxidation state: in a salt it's usually smaller, and in an alloy it also counts how the atoms share the space.", "Our own script averages the atoms' charges, and gives any maximum of the density on a bond between two like atoms of a non-metal or metalloid to those atoms.", "Electrons between the atoms, as in an electride, count as an atom's unless the density has a maximum there.", "The remaining notes are on the crystal's structure and ground state.", "r²SCAN puts the magnetic metals Cr, Fe and Co too low in energy beside many of their compounds, so one that has been made can seem unstable, most of all where that element is among its competing phases.", "r²SCAN can give a metal moments that are too large, or that the real one lacks, and can choose the wrong order."], "structure": {"cell": {"a": 3.192, "b": 5.926, "c": 5.351}, "sites": [["Fe", "2a", 0, 0.0419, 0.0002], ["Fe", "2b", 0.5, 0.4442, 0], ["As", "2a", 0, 0.3214, 0.6936], ["P", "2b", 0.5, 0.1747, 0.2921]], "relaxed_in": "r²SCAN", "starting_structure": "a calculated one from the Materials Project"}, "values": {"mean_charges_e": {"Fe": 0.44, "As": -0.33, "P": -0.55}, "mean_basin_volumes_Å3": {"Fe": 10.0, "As": 15.5, "P": 15.1}}, "ground_state": {"method": "r²SCAN", "program": "our DFT code", "energy_above_hull_meV_per_atom": 50, "magnetic_order": "antiferromagnetic"}, "run_times": {"this_property": ["Our DFT code, r²SCAN single point with Bader charges (8 atoms, 896 k-points, spin-polarised): 80 s on 16 vCPUs (AMD EPYC)."]}}